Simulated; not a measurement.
{"material": "amorphous As₄₄Si₂₀Se₃₆", "nominal_atomic_percent": {"As": 44.0, "Se": 36.0, "Si": 20.0}, "how_its_cells_were_made": "A learned potential (a NEP) cooled 6 melts of about 100 atoms (starting temperature 1200 K) at 0.7 K/ps, under 0.3 GPa, and another, PET-MAD, annealed them. VASP, in r²SCAN+rVV10 without spin, then relaxed each glass's atoms and volume at 0 K. The melts were cooled under a load, which was chosen to bring six trial glasses near their measured densities. So fast a quench leaves more disorder than a real glass has, and the composition may really crystallise or unmix.", "cell": "Number 5 of 6. One cell's values scatter about the glass's.", "atoms_in_the_cell": {"As": 44, "Se": 36, "Si": 20}, "structure": {"method": "A learned potential's quench, last relaxed in r²SCAN+rVV10 by our DFT code.", "cubic_cell_side_angstrom": 14.21, "positions_angstrom": {"As": [[9.87, 10.02, 8.81], [1.83, 0.64, 9.9], [12.7, 8.03, 10.53], [12.87, 8.7, 0.5], [7.35, 6.81, 1.49], [10.99, 9.76, 6.62], [5.77, 3.06, 6.46], [5.16, 1.01, 11.43], [3.49, 5.46, 11.13], [10.8, 7.79, 1.59], [7.7, 9.82, 0.05], [2.24, 3.76, 7.02], [8.95, 7.72, 14.03], [4.86, 1.67, 4.02], [13.33, 10.06, 7.45], [6.11, 1.95, 0.73], [1.54, 13.37, 7.9], [10.3, 7.93, 10.05], [5.12, 7.78, 1.85], [2.72, 9.08, 9.18], [4.78, 6.74, 7.47], [3.22, 13.7, 11.64], [4.4, 2.52, 13.25], [10.89, 1.71, 3.6], [7.54, 9.39, 8.14], [9.12, 3.78, 1.59], [5.0, 3.67, 2.37], [5.96, 5.43, 5.69], [6.08, 8.11, 12.28], [11.27, 4.02, 2.85], [12.49, 11.02, 2.3], [5.47, 5.7, 0.5], [13.46, 9.77, 4.19], [4.07, 5.33, 4.1], [2.73, 1.24, 0.39], [13.01, 3.15, 1.35], [13.48, 6.53, 13.52], [3.81, 7.9, 11.17], [4.57, 0.35, 1.82], [2.54, 6.24, 6.65], [13.07, 10.41, 9.93], [4.17, 2.97, 8.32], [7.39, 10.19, 11.82], [10.31, 9.98, 2.63]], "Se": [[12.41, 6.14, 7.14], [10.66, 0.03, 11.43], [9.42, 13.27, 0.84], [11.04, 10.92, 12.96], [6.77, 11.71, 7.97], [1.35, 2.76, 3.5], [10.31, 4.17, 9.6], [2.79, 10.06, 5.77], [8.92, 12.74, 4.95], [7.67, 9.21, 5.72], [14.02, 13.66, 10.47], [11.12, 13.38, 8.04], [13.01, 13.99, 14.07], [4.57, 11.29, 0.05], [6.74, 13.8, 12.64], [8.69, 6.11, 7.13], [2.08, 4.97, 0.43], [0.29, 1.06, 7.0], [8.51, 2.15, 3.27], [2.01, 9.2, 2.07], [4.34, 11.91, 10.49], [13.19, 2.87, 11.82], [7.86, 2.43, 7.48], [5.65, 12.1, 4.21], [6.83, 4.91, 10.25], [1.22, 10.49, 10.45], [12.47, 12.99, 4.83], [8.34, 6.11, 3.41], [14.14, 6.15, 3.28], [3.7, 13.72, 6.86], [2.61, 8.39, 13.14], [9.79, 2.37, 13.8], [1.27, 5.54, 10.29], [11.48, 2.31, 5.87], [2.08, 12.68, 3.57], [11.29, 5.61, 13.14]], "Si": [[12.4, 0.31, 6.51], [11.77, 3.43, 13.59], [2.72, 3.18, 1.69], [1.49, 10.48, 3.89], [3.59, 12.13, 5.22], [4.69, 9.0, 14.03], [9.67, 11.0, 0.59], [4.81, 5.08, 9.16], [7.22, 11.45, 5.77], [14.13, 5.22, 1.18], [10.99, 13.16, 13.4], [10.55, 6.17, 8.47], [1.46, 7.1, 8.6], [5.7, 11.77, 12.33], [3.16, 3.24, 4.83], [10.79, 12.11, 6.15], [12.8, 0.66, 11.96], [8.29, 4.35, 8.58], [13.47, 7.81, 8.29], [14.11, 8.28, 2.47]]}}, "density": {"method": "The volume that VASP's r²SCAN+rVV10 gave after the learned potential's quench.", "known_error": "It was about 4% under the measured density in 32 chalcogenide glasses and films.", "g_per_cm3": 3.88}, "thermal_conductivity": {"method": "Calculated by the harmonic theory of Allen and Feldman, in r²SCAN+rVV10 without spin, by our plane-wave PAW DFT code. That relaxed the cell's atoms again at its volume, to 0.003 eV/Å, and found its force constants by perturbation theory, at 300 eV and Γ. They were interpolated to 4×4×4 wavevectors. The long-ranged forces of the Born charges are left out in this cell, where the filled and empty levels at that k-point, which may be a defect's, lie within 0.5 eV, and the levels there are smeared by 0.05 eV. A mode's diffusivity sums its couplings to the others by the heat flux, and we gave that sum's delta function a Gaussian's standard deviation of 0.51 meV, which is four spacings of the lower half of the modes. The modes have Bose–Einstein statistics, and the structure is frozen at every temperature. Anharmonicity, the long free paths of sound waves, any electrons' heat and a film's interfaces are left out.", "known_error": "It usually reads low, and it failed its check on changes. For about 35 chalcogenide glasses and films at room temperature, it gave a median of about 0.75 of the measured value, and 0.6 to 1.15 for eight in ten. Most bulk selenides read about 0.7, as did Ge₂Sb₂Te₅, the best-measured film, while one laboratory's films and two Te-rich glasses mostly read high. It followed the changes among bulk Ge–Ga–Se glasses, but among like tellurides it did worse than assuming none. Other temperatures are unchecked, and many such glasses soften or crystallise below 600 K.", "at_300_k_w_per_m_k": 0.151, "along_x_y_and_z_at_300_k_w_per_m_k": [0.196, 0.135, 0.122], "by_temperature_w_per_m_k": {"100 K": 0.132, "150 K": 0.142, "200 K": 0.147, "250 K": 0.149, "300 K": 0.151, "400 K": 0.153, "500 K": 0.153, "600 K": 0.154}}, "run_times": ["r²SCAN+rVV10 relaxation, perturbation theory and Allen–Feldman sums in our DFT code (100 atoms): 737 s on 16 vCPUs (AMD EPYC)."]}